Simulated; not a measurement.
{"step": "SiI2CH3* → CH3* + SiI2*", "face": "TiSi(210)", "about": "Part of a network of reactions for the thermal atomic layer deposition of TiSi on itself. The slab was cut from the crystal at rev-vdW-DF2's lattice (a = 6.520, b = 3.632, c = 4.994 Å), and is 8.2 Å thick, with its lowest 56% of atoms held and Si outermost. In rev-vdW-DF2 it had the lowest surface energy of 38 endings of 9 low-index faces that aren't polar, each in its smallest cell, at chemical potentials midway between those of the film's equilibria with its two neighbouring solids. In rev-vdW-DF2's tests of this slab with Cl, CO and an adatom, a finer k-mesh than the energies' moved an energy of adsorption by up to 0.005 eV (0.3%), a wider cell (where the site was the same) by 0.006 eV (0.4%), and more held layers by 0.03 eV (1.6%), where the percentages are of those energies' mean size.", "method": "Plane-wave PAW DFT in our DFT code. rev-vdW-DF2 made the structures and vibrations, from starts that learned potentials proposed, and r²SCAN+rVV10, optB88-vdW and RPBE are single points on those structures. optB88-vdW is close kin to rev-vdW-DF2, so their agreement shows little, and RPBE has no dispersion, so it binds large fragments too weakly. A star marks what is adsorbed. Each fragment is alone in its cell on a clean face, where a film that grows is crowded and rough. Energies are electronic, with no zero-point energy unless they say so. The slab is Ti32Si32, with its lowest 36 atoms held, in a cell of 0.97 nm² by 25 Å, with a dipole correction. Its k-mesh is 2×2 shifted for structures and 3×3 shifted for energies, which are extrapolated from a Gaussian smearing of 0.2 eV. Each energy had a search for lower electronic states. rev-vdW-DF2's also tested for a magnet, and the other methods have spin only where it found one. Wavenumbers are with the slab held still, so by the reduced mass the stretch of a bond to one of its atoms is too low, by up to about half where that atom is much the lighter. Reactants and products are each at their lowest found, and apart, from runs that aren't among those timed here. Atoms count as bonded within 1.22 times the sum of their covalent radii plus 0.1 Å, and hollows of different stacking aren't told apart.", "search": "The learned potential PET-MAD began 18 scans and 40 guesses with the bonds half made, and refined the lowest, which it also tried at 24 other places. Another learned potential climbed from 32 copies of the lowest tops. DFT tried 2 of the lowest paths, and a lower one may exist. Moves between sites and conformers are taken to be faster than the step. One calculator jumped between all these structures, which is the likely cause of any warning on its trajectory's energy.", "known_errors": ["Against 15 barriers of small molecules on Ru, Rh, Ir and NiAl, derived from measurements (three are those of functionals that match molecular beams, one of them RPBE), the mean absolute error was 0.41 eV (46% of the mean size) in rev-vdW-DF2, 0.50 (55%) in r²SCAN+rVV10, 0.35 (39%) in optB88-vdW and 0.16 (18%) in RPBE. On average rev-vdW-DF2 put the 7 from the gas 0.56 eV (77%) too low, the 5 splittings on the surface 0.29 eV (31%) too low and the 3 recombinations 0.28 eV (22%) too high. In rev-vdW-DF2, 29 differences between them of over 0.2 eV (0.87 on average) were 58% off, and 86% had the right sign. So rev-vdW-DF2 missed our pass mark (0.2 eV and 25%, with differences under 50% off and 85% right in sign). RPBE met it. Trends between faces are barely tested. No measured case had a halogen, a precursor or a large ligand, or was on Mo or a silicide.", "A random 162 steps were searched again on PET-MAD alone, about three times as hard and from another seed. In rev-vdW-DF2 its top was over 0.1 eV lower (about 14% of a typical barrier) in 24, and that much higher in 11. Only 10 of the lower ones were converged saddles that lead to the products, and those were at most 0.5 eV lower.", "As a test of the program alone, VASP made r²SCAN+rVV10 single points on the same structures for 1099 steps of smaller fragments without spin. Its barriers differed from our DFT code's by a mean 0.004 eV (0.6% of their mean size), and by at most 0.03."], "outcome": "The top is a saddle that was converged on DFT's forces, with a negative curvature along its mode. DFT relaxations from its two sides gave the structures before and after it. Those could stop at 0.05 eV/Å, so either may be a shelf and no true minimum.", "top_above_the_reactants_eV": {"rev-vdW-DF2": 1.8, "r²SCAN+rVV10": 2.04, "optB88-vdW": 1.82, "RPBE": 2.07, "range": "0.27 eV, 14% of their mean size (0.24 eV without RPBE)"}, "reaction_energy_eV": {"rev-vdW-DF2": 0.5, "r²SCAN+rVV10": 0.62, "optB88-vdW": 0.64, "RPBE": 0.85, "range": "0.35 eV, 54% of their mean size (0.14 eV without RPBE)", "signs": "agree"}, "rates": {"about": "By transition-state theory, at kT/h over the highest in free energy of the top and the two sides, with no tunnelling, diffusion or count of equivalent paths. Where two fragments meet, a constant is per site, and is to be multiplied by both coverages. The adsorbate's atoms vibrate harmonically on a rigid slab, with imaginary modes and those under 50 cm⁻¹ raised to that, which understates the entropy of what is loosely bound.", "°C": [200, 300, 400], "forward": {"rev-vdW-DF2_zero_point_change_to_the_top_eV": -0.08, "rev-vdW-DF2_prefactor_over_the_top_at_300_°C_per_s": "6.5e+12", "log10_rate_constant_per_s": {"rev-vdW-DF2": [-5.5, -2.3, 0.0], "r²SCAN+rVV10": [-8.1, -4.4, -1.8], "optB88-vdW": [-5.7, -2.4, -0.1], "RPBE": [-8.4, -4.6, -2.0], "range": [2.9, 2.3, 2.0], "range_without_RPBE": [2.6, 2.1, 1.8]}}, "backward": {"rev-vdW-DF2_zero_point_change_to_the_top_eV": -0.05, "rev-vdW-DF2_prefactor_over_the_top_at_300_°C_per_s": "1.7e+13", "log10_rate_constant_per_s": {"rev-vdW-DF2": [-0.1, 2.3, 4.0], "r²SCAN+rVV10": [-1.4, 1.2, 3.0], "optB88-vdW": [1.2, 3.3, 4.9], "RPBE": [0.8, 3.0, 4.6], "range": [2.6, 2.1, 1.9], "range_without_RPBE": [2.6, 2.1, 1.9]}}}, "in_rev-vdW-DF2": {"apart": {"SiI2CH3*": "Si to 1 Ti; I to 1 Ti (×2)", "CH3*": "C to 1 Si and 2 Ti; H to 1 Ti", "SiI2*": "I to 1 Ti; Si to 1 Si and 2 Ti; I to 2 Ti"}, "along_the_path": {"before": {"eV_against_the_top_on_the_structures_mesh": -1.07, "parting_C1–Si5_Å": 1.92, "bonded": "Si to 1 Si; I to 1 Ti (×2)"}, "top": {"eV_against_the_top_on_the_structures_mesh": 0.0, "parting_C1–Si5_Å": 2.23, "bonded": "C to 1 Ti; H to 1 Ti; Si to 1 Si and 1 Ti; I to 1 Ti (×2)"}, "after": {"eV_against_the_top_on_the_structures_mesh": -0.73, "parting_C1–Si5_Å": 4.29, "bonded": "C to 1 Ti; Si to 1 Si and 2 Ti; I to 1 Ti (×2)"}}, "at_the_top": {"bonds_to_the_slab_Å": {"C1–Ti(s)": [2.64], "H3–Ti(s)": [2.0], "Si5–Si(s)": [2.37], "Si5–Ti(s)": [2.8], "I6–Ti(s)": [2.76], "I7–Ti(s)": [2.71]}, "own_bonds_Å": {"C1–H2": 1.1, "C1–H3": 1.15, "C1–H4": 1.11, "C1–Si5": 2.23, "Si5–I6": 2.9}, "bader_charge_e": -0.97, "bader_charges_e": {"C1": -0.5, "H2": 0.03, "H3": -0.1, "H4": 0.04, "Si5": 0.42, "I6": -0.43, "I7": -0.45}, "work_function_eV": {"clean": 4.59, "with_it": 4.87}, "d_band_centre_of_the_bonded_atoms_when_clean_eV": 1.02, "largest_move_of_a_slab_atom_Å": 0.19, "wavenumbers_cm-1": "246i 26 31 37 46 93 113 126 140 176 233 258 292 644 751 1234 1311 1388 2433 2854 2968", "structure_Å": "C1 0.00 0.00 1.68; H2 0.36 0.81 2.34; H3 -1.07 0.34 1.45; H4 -0.29 -0.87 2.30; Si5 1.96 -1.06 1.82; I6 4.18 0.71 2.42; I7 0.34 -3.81 2.44; Ti(s) 1.07 -0.29 -0.72; Ti(s) -1.63 0.94 -0.38; Si(s) 2.72 -2.24 -0.09; Ti(s) 4.32 -0.06 -0.23; Ti(s) 0.51 -3.51 -0.24"}}, "notes": ["Past the top further bonds part, to give CH3* + SiI* + I*, so the path doesn't end at the equation's products, and any backward rate follows only from detailed balance."], "run_times": ["a search for a fragment's poses with the learned potential PET-MAD (71 atoms): 336 s on 16 vCPUs (Intel Xeon).", "a search for a step's saddles with the learned potential PET-MAD (71 atoms): 2,688 s on 16 vCPUs (Intel Xeon).", "rev-vdW-DF2 search for a saddle and its ends in our DFT code, with the learned potential PET-MAD choosing the steps (71 atoms): 419 s on 16 vCPUs (AMD EPYC).", "rev-vdW-DF2 relaxation of a slab in our DFT code (64 atoms): 52 s on 16 vCPUs (Intel Xeon).", "rev-vdW-DF2 single point on a slab in our DFT code, with a search for lower electronic states, 3 runs (64 to 71 atoms): 60 to 287 s each on 16 vCPUs (AMD EPYC, Intel Xeon).", "r²SCAN+rVV10 single point on a slab in our DFT code, with a search for lower electronic states, 2 runs (64 to 71 atoms): 114 to 346 s each on 16 vCPUs (AMD EPYC, Intel Xeon).", "optB88-vdW single point on a slab in our DFT code, with a search for lower electronic states, 2 runs (64 to 71 atoms): 72 to 73 s each on 16 vCPUs (Intel Xeon).", "RPBE single point on a slab in our DFT code, with a search for lower electronic states, 2 runs (64 to 71 atoms): 23 to 32 s each on 16 vCPUs (AMD EPYC, Intel Xeon).", "searches for saddles and their ends with a learned potential, and not DFT (71 atoms): 38 s on one shared H100.", "rev-vdW-DF2 force constants of an adsorbate by finite differences in our DFT code, 2 runs (71 atoms): 126 to 980 s each on 16 vCPUs (AMD EPYC, Intel Xeon)."]}